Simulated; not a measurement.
{"step": "CH3NH* → CH3* + NH*", "face": "CoSi₂(110)", "about": "Part of a network of reactions for the thermal atomic layer deposition of CoSi2 on itself. The slab was cut from the crystal at rev-vdW-DF2's lattice (a = 5.349 Å), and is 7.6 Å thick, with its lowest 60% of atoms held and Co and Si outermost. In rev-vdW-DF2 its surface energy is 16% above that of the lowest face that was tried, (111), at chemical potentials midway between those of the film's equilibria with its two neighbouring solids. In rev-vdW-DF2's tests of this slab with Cl, CO and an adatom, a finer k-mesh than the energies' moved an energy of adsorption by up to 0.03 eV (1.8%), a wider cell (where the site was the same) by 0.02 eV (1.3%), and more held layers by 0.03 eV (1.8%), where the percentages are of those energies' mean size.", "method": "Plane-wave PAW DFT in our DFT code. rev-vdW-DF2 made the structures and vibrations, from starts that learned potentials proposed, and r²SCAN+rVV10, optB88-vdW and RPBE are single points on those structures. optB88-vdW is close kin to rev-vdW-DF2, so their agreement shows little, and RPBE has no dispersion, so it binds large fragments too weakly. A star marks what is adsorbed. Each fragment is alone in its cell on a clean face, where a film that grows is crowded and rough. Energies are electronic, with no zero-point energy unless they say so. The slab is Co30Si60, with its lowest 54 atoms held, in a cell of 1.21 nm² by 25 Å, with a dipole correction. Its k-mesh is 2×2 shifted for structures and 3×3 shifted for energies, which are extrapolated from a Gaussian smearing of 0.2 eV. Each energy had a search for lower electronic states. rev-vdW-DF2's also tested for a magnet, and the other methods have spin only where it found one. Wavenumbers are with the slab held still, so by the reduced mass the stretch of a bond to one of its atoms is too low, by up to about half where that atom is much the lighter. Reactants and products are each at their lowest found, and apart, from runs that aren't among those timed here. Atoms count as bonded within 1.22 times the sum of their covalent radii plus 0.1 Å, and hollows of different stacking aren't told apart.", "search": "The learned potential PET-MAD began 18 scans and 40 guesses with the bonds half made, and refined the lowest, which it also tried at 24 other places. Another learned potential climbed from 32 copies of the lowest tops. DFT tried 3 of the lowest paths, and a lower one may exist. Moves between sites and conformers are taken to be faster than the step. One calculator jumped between all these structures, which is the likely cause of any warning on its trajectory's energy.", "known_errors": ["Against 15 barriers of small molecules on Ru, Rh, Ir and NiAl, derived from measurements (three are those of functionals that match molecular beams, one of them RPBE), the mean absolute error was 0.41 eV (46% of the mean size) in rev-vdW-DF2, 0.50 (55%) in r²SCAN+rVV10, 0.35 (39%) in optB88-vdW and 0.16 (18%) in RPBE. On average rev-vdW-DF2 put the 7 from the gas 0.56 eV (77%) too low, the 5 splittings on the surface 0.29 eV (31%) too low and the 3 recombinations 0.28 eV (22%) too high. In rev-vdW-DF2, 29 differences between them of over 0.2 eV (0.87 on average) were 58% off, and 86% had the right sign. So rev-vdW-DF2 missed our pass mark (0.2 eV and 25%, with differences under 50% off and 85% right in sign). RPBE met it. Trends between faces are barely tested. No measured case had a halogen, a precursor or a large ligand, or was on Mo or a silicide.", "A random 162 steps were searched again on PET-MAD alone, about three times as hard and from another seed. In rev-vdW-DF2 its top was over 0.1 eV lower (about 14% of a typical barrier) in 24, and that much higher in 11. Only 10 of the lower ones were converged saddles that lead to the products, and those were at most 0.5 eV lower.", "As a test of the program alone, VASP made r²SCAN+rVV10 single points on the same structures for 1099 steps of smaller fragments without spin. Its barriers differed from our DFT code's by a mean 0.004 eV (0.6% of their mean size), and by at most 0.03."], "outcome": "The top is a saddle that was converged on DFT's forces, with a negative curvature along its mode. DFT relaxations from its two sides gave the structures before and after it. Those could stop at 0.05 eV/Å, so either may be a shelf and no true minimum.", "top_above_the_reactants_eV": {"rev-vdW-DF2": 2.14, "r²SCAN+rVV10": 2.23, "optB88-vdW": 2.13, "RPBE": 2.16, "range": "0.10 eV, 5% of their mean size (0.10 eV without RPBE)"}, "reaction_energy_eV": {"rev-vdW-DF2": -0.23, "r²SCAN+rVV10": -0.33, "optB88-vdW": -0.31, "RPBE": -0.23, "range": "0.10 eV, 36% of their mean size (0.10 eV without RPBE)", "signs": "agree"}, "rates": {"about": "By transition-state theory, at kT/h over the highest in free energy of the top and the two sides, with no tunnelling, diffusion or count of equivalent paths. Where two fragments meet, a constant is per site, and is to be multiplied by both coverages. The adsorbate's atoms vibrate harmonically on a rigid slab, with imaginary modes and those under 50 cm⁻¹ raised to that, which understates the entropy of what is loosely bound.", "°C": [200, 300, 400], "forward": {"rev-vdW-DF2_zero_point_change_to_the_top_eV": -0.14, "rev-vdW-DF2_prefactor_over_the_top_at_300_°C_per_s": "8.1e+12", "log10_rate_constant_per_s": {"rev-vdW-DF2": [-8.4, -4.6, -1.9], "r²SCAN+rVV10": [-9.4, -5.4, -2.6], "optB88-vdW": [-8.3, -4.5, -1.8], "RPBE": [-8.6, -4.8, -2.1], "range": [1.1, 0.9, 0.8], "range_without_RPBE": [1.1, 0.9, 0.8]}}, "backward": {"rev-vdW-DF2_zero_point_change_to_the_top_eV": -0.03, "rev-vdW-DF2_prefactor_over_the_top_at_300_°C_per_s": "4.6e+12", "log10_rate_constant_per_s": {"rev-vdW-DF2": [-12.3, -7.9, -4.8], "r²SCAN+rVV10": [-14.3, -9.5, -6.2], "optB88-vdW": [-13.0, -8.5, -5.3], "RPBE": [-12.4, -8.0, -4.9], "range": [2.0, 1.6, 1.4], "range_without_RPBE": [2.0, 1.6, 1.4]}}}, "in_rev-vdW-DF2": {"apart": {"CH3NH*": "N to 2 Si", "CH3*": "C to 1 Si", "NH*": "N to 2 Si"}, "along_the_path": {"before": {"eV_against_the_top_on_the_structures_mesh": -2.07, "parting_C1–N5_Å": 1.48, "bonded": "N to 1 Co and 1 Si"}, "top": {"eV_against_the_top_on_the_structures_mesh": 0.0, "parting_C1–N5_Å": 2.06, "bonded": "C to 1 Co; N to 1 Co and 1 Si"}, "after": {"eV_against_the_top_on_the_structures_mesh": -1.74, "parting_C1–N5_Å": 3.31, "bonded": "C to 1 Si; N to 1 Co and 1 Si"}}, "at_the_top": {"bonds_to_the_slab_Å": {"C1–Co(s)": [2.16], "N5–Si(s)": [1.73], "N5–Co(s)": [1.94]}, "own_bonds_Å": {"C1–H2": 1.09, "C1–H3": 1.1, "C1–H4": 1.09, "N5–H6": 1.03}, "bader_charge_e": -0.94, "bader_charges_e": {"C1": -0.08, "H2": 0.05, "H3": 0.05, "H4": 0.04, "N5": -1.38, "H6": 0.37}, "work_function_eV": {"clean": 5.09, "with_it": 4.75}, "d_band_centre_of_the_bonded_atoms_when_clean_eV": -1.17, "largest_move_of_a_slab_atom_Å": 0.31, "wavenumbers_cm-1": "530i 113 188 255 296 336 495 602 684 811 939 1120 1364 1378 2892 3051 3119 3359", "structure_Å": "C1 0.00 0.00 2.40; H2 0.51 -0.88 2.81; H3 0.71 0.83 2.22; H4 -0.85 0.32 3.01; N5 -1.25 -1.20 1.29; H6 -2.20 -0.97 1.59; Co(s) -0.27 0.13 0.27; Si(s) -0.81 -2.31 0.03"}}, "run_times": ["a search for a fragment's poses with the learned potential PET-MAD (96 atoms): 174 s on 16 vCPUs (Intel Xeon).", "a search for a step's saddles with the learned potential PET-MAD (96 atoms): 2,341 s on 16 vCPUs (AMD EPYC).", "rev-vdW-DF2 search for a saddle and its ends in our DFT code, with the learned potential PET-MAD choosing the steps, 2 runs (96 atoms): 576 to 825 s each on 16 vCPUs (AMD EPYC).", "rev-vdW-DF2 relaxation of a slab in our DFT code (90 atoms): 25 s on 16 vCPUs (AMD EPYC).", "rev-vdW-DF2 single point on a slab in our DFT code, with a search for lower electronic states, 3 runs (90 to 96 atoms): 59 to 470 s each on 16 vCPUs (AMD EPYC, Intel Xeon).", "r²SCAN+rVV10 single point on a slab in our DFT code, with a search for lower electronic states, 2 runs (90 to 96 atoms): 132 to 263 s each on 16 vCPUs (AMD EPYC, Intel Xeon).", "optB88-vdW single point on a slab in our DFT code, with a search for lower electronic states, 2 runs (90 to 96 atoms): 52 to 154 s each on 16 vCPUs (AMD EPYC, Intel Xeon).", "RPBE single point on a slab in our DFT code, with a search for lower electronic states, 2 runs (90 to 96 atoms): 38 to 61 s each on 16 vCPUs (AMD EPYC).", "searches for saddles and their ends with a learned potential, and not DFT (96 atoms): 12 s on one shared H100.", "rev-vdW-DF2 force constants of an adsorbate by finite differences in our DFT code (96 atoms): 671 s on 16 vCPUs (AMD EPYC)."]}